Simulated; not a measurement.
{"formula": "ScZr2Fe9", "space_group": "R-3m", "property": "plasma frequency and Fermi velocity", "method": {"name": "r²SCAN", "program": "The DFT code and BoltzTraP2 26.3.1", "known_error": "In our tests on 28 metals, its plasma frequencies missed the measured ones by 13% in the median and were mostly too high, most of all in the magnets Fe and FeSn, at 1.7 and 2.6 times the measured."}, "notes": ["BoltzTraP2 interpolated the bands from 968 irreducible k-points. The sums over the Fermi surface are at 300 K, without spin–orbit coupling. The plasma frequency is Drude's, unscreened. All electrons are taken to have one mean free path λ, which isn't calculated. Correlations that make electrons heavier are left out.", "These are the figures of the magnetic order that is given, and can change much with that order.", "The remaining notes are on the crystal's structure and ground state.", "r²SCAN puts the magnetic metals Cr, Fe and Co too low in energy beside many of their compounds, so one that has been made can seem unstable, most of all where that element is among its competing phases.", "r²SCAN can give a metal moments that are too large, or that the real one lacks, and can choose the wrong order."], "values": {"plasma_frequency_eV": 3.09, "rms_fermi_velocity_1e5_m_per_s": 3.19, "resistivity_times_mean_free_path_1e-16_ohm_m2": 17.9, "lowest_plasma_frequency_eV": 2.33, "highest_plasma_frequency_eV": 3.41, "resistivity_times_mean_free_path_along_best_axis_1e-16_ohm_m2": 14.8, "resistivity_times_mean_free_path_along_worst_axis_1e-16_ohm_m2": 30.8, "spin_polarisation_of_current_percent": 14}, "structure": {"cell": {"a": 4.98, "c": 23.971}, "sites": [["Sc", "3a", 0, 0, 0], ["Zr", "6c", 0, 0, 0.1418], ["Fe", "3b", 0, 0, 0.5], ["Fe", "6c", 0, 0, 0.3329], ["Fe", "18h", 0.166, 0.834, 0.2503]], "relaxed_in": "r²SCAN", "starting_structure": "a calculated one from the Alexandria database"}, "ground_state": {"method": "r²SCAN", "program": "dft", "energy_above_hull_meV_per_atom": 40, "magnetic_order": "ferrimagnetic"}, "notes_on_the_results": {"notes": ["The plasma frequency is 3.41 eV in the ab plane and 2.33 along c, with a root mean square of 3.09.", "The resistivity times λ is 14.8 × 10⁻¹⁶ Ω m² in the ab plane and 30.8 along c, with a harmonic mean of 17.9.", "The mean plasma frequency is 2.33 eV for the majority spin and 2.03 eV for the minority spin, which add in squares. In these sums the two spins have 0.18 and 0.33 states per eV and atom, with root-mean-square velocities of 4.05 and 2.60 × 10⁵ m/s. With one relaxation time, the current's spin polarisation is 14%, in favour of the majority spin."]}, "run_times": {"this_property": ["r²SCAN single point with band energies, 9 runs (12 atoms, 500 k-points, spin-polarised): from 18 s (bands at 58 k-points) to 56 s (bands at 320 k-points) on 16 vCPUs (AMD EPYC), summing to 5.1 min.", "BoltzTraP2, band interpolation and Boltzmann transport, 4 runs (12 atoms, 13 bands): from 5 s (396 irreducible k-points) to 10 s (968 irreducible k-points) on 4 vCPUs (AMD EPYC), summing to 31 s.", "Together these used 83 vCPU-minutes."]}}